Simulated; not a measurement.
{"material": "VN on F-terminated diamond(111)", "family": "contacts to diamond", "design": {"semiconductor": "diamond", "face": "(111)", "contact": "VN", "termination": "F"}, "name": "VN on F-terminated diamond(111)", "semiconductor": "diamond", "semiconductor_face": "(111)", "contact": "VN", "contact_structure": "rock salt", "contact_space_group": "Fm-3m", "spin": "none, so any magnetic order is left out", "terminating_element": "F", "segregated_element": null, "method": "Periodic cells of alternating semiconductor and contact, each with two interfaces and its own orientation of the contact, which takes the strain. The learned potential PET-MAD chose each cell's endings and arrangement. Our DFT code then relaxed all but the semiconductor's middle in r²SCAN (PAW, 480 eV). A barrier joins r²SCAN's Fermi level to the bulk's HSE06 band edges through the electrostatic potential in that middle, with spin–orbit coupling in the valence edge. It and the interface energy are means of the cell's two interfaces. The interface energy is against the bulk semiconductor and the strained contact, whose strain energy is the learned potential's, at the chemical potentials given, which are in the middle of any range that is left free, and against the pure element for any added atoms. That with no reservoir has each cell at the potentials that favour it least, of those that the two crystals allow. A relaxation has settled once its forces are under 0.12 eV/Å and the next step promises under 0.03 eV, or once they are under 0.35 eV/Å and two steps have gained under 0.03 eV.", "check_against_measurements": {"summary": "This method failed its comparison with measurements on such contacts. Against published hole barriers of 38 contacts on bare or terminated diamond, it was 0.62 eV off (root mean square), and 0.31 eV too high on average. The difference between two contacts or terminations was 0.66 eV off, which ties with the 0.67 eV of predicting none. Compounds and interface energies are unchecked. That comparison came before terminated faces were made to keep their order, and a rerun of most of those cases was no better. The calculated gap is 5.30 eV, against a measured 5.47 (as quoted by Baumann and Nemanich, Journal of Applied Physics 83, 2072, 1998). So these values are this method's, and aren't known to be a real contact's.", "properties": {}}, "notes": ["the interface energy includes the added atoms' binding, against their own gas or crystal, so it can be negative", "every interface is clean and at 0 K; the search lets the outer 3 to 4 Å of each crystal mix, which for a reactive metal can take up most or all of the contact, as that may be only 11 Å thick", "the search is short and can miss the lowest arrangement, and the barriers have no image lowering or band bending", "the k-mesh is shifted to leave out the zone's centre, so states at a band's very edge aren't sampled; a negative barrier means that the Fermi level lies in the band, and its size is rough", "VASP supplied the band edges' small steps from the k-mesh to the true extrema, and the spin–orbit shift", "each face has one terminating atom for each of its outer atoms, and the search favoured arrangements that keep that layer on it under the contact"], "caution": "Some of these results are doubtful; see the notes after them.", "electron_barrier_eV": 2.5, "hole_barrier_eV": 2.8, "hse06_band_gap_eV": 5.3, "interface_energy_J_per_m2": -4.37, "interface_energy_with_no_reservoir_J_per_m2": -4.11, "values_are": "means over the cells", "cells_without_a_result": 0, "barrier_standard_error_eV": 0.42, "barrier_standard_error_is": "from these cells' scatter", "chemical_potentials_against_the_elements_eV": {"C": 0.0, "V": -1.15, "N": -1.15}, "cells": [{"contact_face": "(111)", "contact_strains_percent": [-1.5, -1.5], "area_angstrom2": 49.4, "formula": "C180F18N35V36", "electron_barrier_eV": 2.08, "hole_barrier_eV": 3.22, "interface_energy_J_per_m2": -4.33, "rough_electron_barriers_at_the_semiconductors_upper_and_lower_faces_from_the_field_in_its_middle_eV": [2.16, 2.0], "k_mesh": [4, 4, 1], "largest_force_eV_per_angstrom": 0.387, "relaxation_settled": false, "thickest_mixed_layer_angstrom": 0.0, "contact_atoms": 71, "contact_atoms_over_3.6_angstrom_from_the_semiconductors": 71, "structure_from_the_learned_potential": {"lattice_angstrom": [[7.553, 0.0, 0.0], [-3.777, 6.541, 0.0], [-1.807, 1.328, 37.148]], "species": ["V", "V", "V", "V", "V", "V", "V", "N", "N", "N", "N", "N", "N", "N", "V", "V", "V", "V", "F", "F", "F", "F", "F", "F", "F", "F", "F", "C", "C", "C", "C", "C", "C", "C", "C", "C", "C", "C", "C", "C", "C", "C", "C", "C", "C", "C", "C", "C", "C", "C", "C", "C", "C", "C", "C", "C", "C", "C", "C", "C", "C", "C", "C", "C", "C", "C", "C", "C", "C", "C", "C", "C", "C", "C", "C", "C", "C", "C", "C", "C", "C", "C", "C", "C", "C", "C", "C", "C", "C", "C", "C", "C", "C", "C", "C", "C", "C", "C", "C", "C", "C", "C", "C", "C", "C", "C", "C", "C", "C", "C", "C", "C", "C", "C", "C", "C", "C", "C", "C", "C", "C", "C", "C", "C", "C", "C", "C", "C", "C", "C", "C", "C", "C", "C", "C", "C", "C", "C", "C", "C", "C", "C", "C", "C", "C", "C", "C", "C", "C", "C", "C", "C", "C", "C", "C", "C", "C", "C", "C", "C", "C", "C", "C", "C", "C", "C", "C", "C", "C", "C", "C", "C", "C", "C", "C", "C", "C", "C", "C", "C", "C", "C", "C", "C", "C", "C", "C", "C", "C", "C", "C", "C", "C", "C", "C", "C", "C", "C", "C", "C", "C", "C", "C", "C", "C", "C", "C", "F", "F", "F", "F", "F", "F", "F", "F", "F", "V", "V", "V", "V", "N", "N", "N", "N", "N", "N", "N", "V", "V", "V", "V", "V", "V", "V", "N", "N", "N", "N", "N", "N", "N", "V", "V", "V", "V", "V", "V", "V", "N", "N", "N", "N", "N", "N", "N", "V", "V", "V", "V", "V", "V", "V", "N", "N", "N", "N", "N", "N", "N"], "cartesian_positions_angstrom": [[1.402, 3.964, -15.995], [3.478, 2.082, -15.989], [-0.826, 5.926, -15.89], [0.901, 1.192, -15.902], [3.967, 4.76, -15.962], [5.752, 0.132, -15.89], [-1.434, 2.955, -15.882], [7.281, -0.13, -14.848], [5.151, 1.759, -14.818], [0.26, 2.675, -14.783], [-1.931, 4.545, -14.767], [3.016, 3.67, -14.798], [0.867, 5.486, -14.727], [2.419, 0.842, -14.432], [-0.26, 4.239, -13.984], [-2.588, 6.043, -13.912], [4.202, 0.565, -13.903], [1.925, 2.575, -13.919], [3.778, 2.179, -11.921], [0.01, 4.362, -11.921], [1.261, 6.536, -11.937], [0.013, 0.008, -11.926], [2.518, 4.362, -11.915], [-2.518, 4.384, -11.912], [-1.272, 2.174, -11.913], [1.244, 2.171, -11.907], [2.512, -0.004, -11.892], [2.511, 4.359, -10.516], [6.287, 2.183, -10.52], [5.032, 4.364, -10.506], [3.777, 2.182, -10.503], [0.004, -0.001, -10.506], [5.03, 0.006, -10.503], [-0.003, 4.361, -10.477], [-1.26, 6.539, -10.48], [1.262, 2.186, -10.48], [1.258, 5.092, -10.029], [6.294, 0.728, -10.035], [5.033, 2.91, -10.024], [2.52, 2.91, -10.023], [3.775, 0.731, -10.023], [3.771, 5.086, -10.028], [-0.006, 2.905, -10.024], [1.258, 0.729, -10.024], [-1.262, 5.086, -10.017], [5.034, 2.908, -8.47], [2.516, 2.905, -8.467], [3.776, 5.089, -8.471], [6.292, 0.726, -8.474], [3.777, 0.726, -8.466], [-0.003, 2.907, -8.469], [1.257, 0.728, -8.472], [1.256, 5.091, -8.469], [-1.259, 5.088, -8.464], [-0.001, 5.814, -7.955], [3.775, 3.634, -7.964], [5.034, 1.455, -7.96], [-1.261, 3.635, -7.959], [-0.001, 1.452, -7.964], [1.257, 3.636, -7.961], [-2.518, 5.817, -7.96], [2.516, 5.814, -7.963], [2.517, 1.451, -7.96], [-1.259, 3.633, -6.417], [0.002, 5.813, -6.414], [5.039, 1.452, -6.415], [1.259, 3.633, -6.418], [3.776, 3.636, -6.419], [2.517, 1.456, -6.418], [-0.003, 1.453, -6.42], [2.518, 5.814, -6.419], [-2.521, 5.813, -6.417], [-0.0, 4.359, -5.908], [5.037, -0.002, -5.907], [6.296, 2.181, -5.901], [2.517, 4.361, -5.909], [3.778, 2.181, -5.91], [5.035, 4.359, -5.907], [-3.778, 6.541, -5.907], [2.517, -0.0, -5.912], [1.255, 2.18, -5.906], [1.257, 6.541, -4.369], [-1.257, 2.178, -4.363], [0.001, 4.362, -4.368], [5.034, 4.361, -4.368], [-0.001, 0.001, -4.366], [2.518, 4.362, -4.368], [1.258, 2.179, -4.365], [-1.255, 6.538, -4.371], [3.778, 2.182, -4.368], [5.037, 2.908, -3.853], [3.776, 5.088, -3.854], [6.292, 0.722, -3.853], [0.001, 2.91, -3.854], [-1.26, 5.086, -3.855], [1.263, 0.723, -3.858], [2.517, 2.908, -3.855], [1.259, 5.088, -3.855], [3.777, 0.727, -3.855], [5.036, 2.907, -2.313], [3.777, 5.088, -2.313], [6.294, 0.727, -2.313], [0.0, 2.907, -2.313], [-1.259, 5.088, -2.313], [1.259, 0.727, -2.313], [2.518, 2.907, -2.313], [1.259, 5.088, -2.313], [3.777, 0.727, -2.313], [-1.259, 3.634, -1.799], [-2.518, 5.814, -1.799], [0.0, 1.454, -1.799], [1.259, 3.634, -1.799], [0.0, 5.814, -1.799], [2.518, 1.454, -1.799], [3.777, 3.634, -1.799], [2.518, 5.814, -1.799], [5.036, 1.454, -1.799], [-1.259, 3.634, -0.257], [-2.518, 5.814, -0.257], [0.0, 1.454, -0.257], [1.259, 3.634, -0.257], [0.0, 5.814, -0.257], [2.518, 1.454, -0.257], [3.777, 3.634, -0.257], [2.518, 5.814, -0.257], [5.036, 1.454, -0.257], [0.0, 4.361, 0.257], [-1.259, 6.541, 0.257], [1.259, 2.18, 0.257], [2.518, 4.361, 0.257], [1.259, 6.541, 0.257], [3.777, 2.18, 0.257], [5.036, 4.361, 0.257], [0.0, 0.0, 0.257], [-1.259, 2.18, 0.257], [0.0, 4.361, 1.799], [-1.259, 6.541, 1.799], [1.259, 2.18, 1.799], [2.518, 4.361, 1.799], [1.259, 6.541, 1.799], [3.777, 2.18, 1.799], [5.036, 4.361, 1.799], [0.0, 0.0, 1.799], [-1.259, 2.18, 1.799], [1.259, 5.088, 2.313], [3.777, 0.727, 2.313], [2.518, 2.907, 2.313], [3.777, 5.088, 2.313], [6.294, 0.727, 2.313], [5.036, 2.907, 2.313], [-1.259, 5.088, 2.313], [1.259, 0.727, 2.313], [0.0, 2.907, 2.313], [1.263, 5.082, 3.86], [3.781, 0.722, 3.855], [2.52, 2.904, 3.851], [3.784, 5.086, 3.854], [6.297, 0.724, 3.858], [5.037, 2.903, 3.852], [-1.253, 5.082, 3.854], [1.256, 0.725, 3.851], [0.002, 2.907, 3.853], [0.004, 5.809, 4.364], [0.001, 1.456, 4.364], [3.779, 3.63, 4.366], [-1.259, 3.631, 4.365], [-2.509, 5.811, 4.363], [2.525, 5.81, 4.361], [1.262, 3.627, 4.365], [2.519, 1.449, 4.363], [5.037, 1.452, 4.367], [-0.001, 5.813, 5.909], [1.258, 3.631, 5.905], [0.002, 1.451, 5.905], [5.038, 1.452, 5.905], [-2.51, 5.813, 5.905], [2.518, 1.454, 5.91], [3.773, 3.631, 5.906], [2.522, 5.819, 5.905], [-1.258, 3.635, 5.909], [1.258, 6.54, 6.416], [6.296, 2.182, 6.413], [-1.255, 6.543, 6.422], [1.259, 2.18, 6.421], [0.003, 4.359, 6.414], [2.516, 4.363, 6.418], [-3.767, 6.539, 6.414], [3.78, 2.178, 6.418], [5.032, 4.358, 6.415], [-0.006, 4.357, 7.976], [-1.256, 6.541, 7.979], [1.262, 2.178, 7.979], [-1.266, 2.179, 7.972], [3.779, 6.54, 7.972], [1.257, 6.542, 7.97], [2.52, 4.357, 7.978], [3.777, 2.178, 7.976], [5.044, 4.359, 7.978], [3.782, 5.087, 8.437], [1.261, 0.725, 8.452], [1.258, 5.088, 8.425], [6.292, 0.725, 8.43], [-0.001, 2.894, 8.437], [2.518, 2.905, 8.467], [3.781, 0.728, 8.456], [-1.255, 5.092, 8.472], [5.034, 2.905, 8.47], [-0.016, 2.898, 9.864], [3.789, 0.74, 9.858], [5.053, 2.916, 9.873], [1.255, 5.079, 9.875], [6.301, 0.72, 9.852], [3.773, 5.064, 9.873], [2.521, 2.908, 9.867], [-1.259, 5.105, 9.862], [1.265, 0.736, 9.871], [0.767, 2.241, 11.831], [5.318, 1.332, 11.866], [3.929, 5.789, 11.879], [1.127, 4.979, 11.94], [7.091, 0.949, 12.403], [2.263, 1.829, 12.702], [0.538, 6.563, 12.709], [0.02, 3.732, 12.712], [2.766, 4.602, 12.701], [4.885, 2.781, 12.809], [-2.106, 5.558, 12.785], [-0.597, 5.315, 13.841], [3.666, 1.551, 13.883], [4.372, 4.229, 13.879], [-0.937, 2.455, 13.868], [2.29, 6.299, 13.835], [-2.655, 7.174, 13.926], [1.697, 3.357, 13.906], [1.169, 5.011, 15.02], [3.821, 5.908, 15.162], [5.437, 1.241, 15.127], [3.291, 3.097, 15.197], [-1.042, 6.814, 15.165], [0.616, 2.178, 15.184], [-1.53, 4.003, 15.141], [6.936, 0.92, 16.364], [2.235, 1.881, 16.452], [0.193, 3.841, 16.341], [-2.078, 5.517, 16.414], [4.959, 2.771, 16.444], [2.621, 4.731, 16.358], [0.705, 6.392, 16.349], [2.271, 6.255, 17.631], [-2.663, 7.132, 17.457], [-0.916, 2.546, 17.525], [4.307, 4.354, 17.517], [3.878, 1.462, 17.504], [1.731, 3.385, 17.597], [-0.496, 5.297, 17.578], [0.632, 2.041, 18.744], [3.448, 3.025, 18.716], [1.154, 4.968, 18.576], [-1.097, 6.94, 18.717], [-1.653, 4.003, 18.724], [4.033, 5.919, 18.751], [5.483, 1.378, 18.695], [7.1, 0.909, 19.959], [2.255, 1.862, 19.964], [0.072, 3.727, 19.901], [-2.069, 5.634, 19.989], [4.976, 2.777, 20.029], [2.788, 4.615, 19.922], [0.629, 6.534, 19.891]]}, "structure_relaxed_in_r2scan": {"lattice_angstrom": [[7.553, 0.0, 0.0], [-3.777, 6.541, 0.0], [-1.288, 0.226, 37.842]], "species": ["V", "V", "V", "V", "V", "V", "V", "N", "N", "N", "N", "N", "N", "N", "V", "V", "V", "V", "F", "F", "F", "F", "F", "F", "F", "F", "F", "C", "C", "C", "C", "C", "C", "C", "C", "C", "C", "C", "C", "C", "C", "C", "C", "C", "C", "C", "C", "C", "C", "C", "C", "C", "C", "C", "C", "C", "C", "C", "C", "C", "C", "C", "C", "C", "C", "C", "C", "C", "C", "C", "C", "C", "C", "C", "C", "C", "C", "C", "C", "C", "C", "C", "C", "C", "C", "C", "C", "C", "C", "C", "C", "C", "C", "C", "C", "C", "C", "C", "C", "C", "C", "C", "C", "C", "C", "C", "C", "C", "C", "C", "C", "C", "C", "C", "C", "C", "C", "C", "C", "C", "C", "C", "C", "C", "C", "C", "C", "C", "C", "C", "C", "C", "C", "C", "C", "C", "C", "C", "C", "C", "C", "C", "C", "C", "C", "C", "C", "C", "C", "C", "C", "C", "C", "C", "C", "C", "C", "C", "C", "C", "C", "C", "C", "C", "C", "C", "C", "C", "C", "C", "C", "C", "C", "C", "C", "C", "C", "C", "C", "C", "C", "C", "C", "C", "C", "C", "C", "C", "C", "C", "C", "C", "C", "C", "C", "C", "C", "C", "C", "C", "C", "C", "C", "C", "C", "C", "C", "F", "F", "F", "F", "F", "F", "F", "F", "F", "V", "V", "V", "V", "N", "N", "N", "N", "N", "N", "N", "V", "V", "V", "V", "V", "V", "V", "N", "N", "N", "N", "N", "N", "N", "V", "V", "V", "V", "V", "V", "V", "N", "N", "N", "N", "N", "N", "N", "V", "V", "V", "V", "V", "V", "V", "N", "N", "N", "N", "N", "N", "N"], "cartesian_positions_angstrom": [[0.28, 4.462, -16.311], [2.419, 2.563, -16.334], [-1.924, 6.394, -16.227], [-0.23, 1.674, -16.251], [2.864, 5.215, -16.282], [4.735, 0.634, -16.258], [-2.559, 3.39, -16.252], [6.184, 0.35, -15.124], [4.089, 2.266, -15.136], [-0.828, 3.122, -15.186], [-2.973, 5.005, -15.068], [1.928, 4.143, -15.139], [-0.248, 6.029, -15.06], [1.324, 1.295, -14.645], [-1.257, 4.667, -14.31], [-3.687, 6.478, -14.22], [3.164, 1.086, -14.209], [0.827, 3.1, -14.242], [3.751, 2.179, -11.938], [0.087, 4.327, -12.969], [1.24, 6.528, -11.914], [-0.012, 0.007, -11.946], [2.503, 4.355, -11.918], [-2.501, 4.354, -11.921], [-1.238, 2.196, -11.915], [1.263, 2.189, -11.912], [2.527, -0.013, -11.928], [2.505, 4.365, -10.534], [6.3, 2.188, -10.532], [5.048, 4.365, -10.521], [3.773, 2.181, -10.536], [0.003, -0.0, -10.51], [5.028, -0.015, -10.53], [0.006, 4.353, -10.496], [-1.252, 6.525, -10.511], [1.251, 2.195, -10.506], [1.231, 5.064, -10.036], [6.295, 0.726, -10.042], [5.038, 2.905, -10.041], [2.519, 2.914, -10.038], [3.777, 0.728, -10.039], [3.774, 5.086, -10.042], [-0.003, 2.937, -10.032], [1.264, 0.73, -10.038], [-1.22, 5.06, -10.039], [5.038, 2.909, -8.483], [2.516, 2.909, -8.482], [3.78, 5.088, -8.478], [6.295, 0.724, -8.481], [3.774, 0.724, -8.48], [-0.002, 2.895, -8.476], [1.258, 0.721, -8.474], [1.267, 5.095, -8.481], [-1.267, 5.092, -8.479], [0.001, 5.81, -7.968], [3.778, 3.632, -7.972], [5.036, 1.452, -7.975], [-1.256, 3.634, -7.966], [0.002, 1.451, -7.959], [1.257, 3.635, -7.97], [-2.513, 5.81, -7.958], [2.52, 5.812, -7.966], [2.518, 1.455, -7.969], [-1.261, 3.634, -6.423], [-0.002, 5.817, -6.426], [5.036, 1.451, -6.429], [1.259, 3.634, -6.426], [3.777, 3.63, -6.426], [2.519, 1.453, -6.423], [-0.001, 1.446, -6.417], [2.523, 5.817, -6.425], [-2.519, 5.817, -6.419], [0.002, 4.361, -5.912], [5.038, -0.002, -5.911], [6.295, 2.178, -5.911], [2.52, 4.361, -5.914], [3.781, 2.176, -5.909], [5.034, 4.361, -5.911], [-3.773, 6.536, -5.9], [2.519, -0.0, -5.908], [1.26, 2.18, -5.911], [1.258, 6.543, -4.37], [-1.262, 2.18, -4.368], [-0.001, 4.363, -4.37], [5.037, 4.362, -4.37], [0.002, 0.0, -4.363], [2.52, 4.362, -4.371], [1.26, 2.179, -4.368], [-1.258, 6.541, -4.368], [3.78, 2.178, -4.366], [5.038, 2.91, -3.854], [3.78, 5.086, -3.853], [6.297, 0.725, -3.854], [0.001, 2.907, -3.856], [-1.257, 5.088, -3.854], [1.263, 0.725, -3.852], [2.522, 2.907, -3.856], [1.262, 5.088, -3.856], [3.778, 0.724, -3.853], [5.036, 2.907, -2.313], [3.777, 5.088, -2.313], [6.294, 0.727, -2.313], [0.0, 2.907, -2.313], [-1.259, 5.088, -2.313], [1.259, 0.727, -2.313], [2.518, 2.907, -2.313], [1.259, 5.088, -2.313], [3.777, 0.727, -2.313], [-1.259, 3.634, -1.799], [-2.518, 5.814, -1.799], [0.0, 1.454, -1.799], [1.259, 3.634, -1.799], [0.0, 5.814, -1.799], [2.518, 1.454, -1.799], [3.777, 3.634, -1.799], [2.518, 5.814, -1.799], [5.036, 1.454, -1.799], [-1.259, 3.634, -0.257], [-2.518, 5.814, -0.257], [0.0, 1.454, -0.257], [1.259, 3.634, -0.257], [0.0, 5.814, -0.257], [2.518, 1.454, -0.257], [3.777, 3.634, -0.257], [2.518, 5.814, -0.257], [5.036, 1.454, -0.257], [0.0, 4.361, 0.257], [-1.259, 6.541, 0.257], [1.259, 2.18, 0.257], [2.518, 4.361, 0.257], [1.259, 6.541, 0.257], [3.777, 2.18, 0.257], [5.036, 4.361, 0.257], [0.0, 0.0, 0.257], [-1.259, 2.18, 0.257], [0.0, 4.361, 1.799], [-1.259, 6.541, 1.799], [1.259, 2.18, 1.799], [2.518, 4.361, 1.799], [1.259, 6.541, 1.799], [3.777, 2.18, 1.799], [5.036, 4.361, 1.799], [0.0, 0.0, 1.799], [-1.259, 2.18, 1.799], [1.259, 5.088, 2.313], [3.777, 0.727, 2.313], [2.518, 2.907, 2.313], [3.777, 5.088, 2.313], [6.294, 0.727, 2.313], [5.036, 2.907, 2.313], [-1.259, 5.088, 2.313], [1.259, 0.727, 2.313], [0.0, 2.907, 2.313], [1.264, 5.091, 3.856], [3.777, 0.726, 3.857], [2.525, 2.907, 3.856], [3.784, 5.083, 3.857], [6.296, 0.727, 3.858], [5.038, 2.906, 3.85], [-1.256, 5.087, 3.856], [1.263, 0.727, 3.857], [0.002, 2.911, 3.856], [0.002, 5.813, 4.369], [0.003, 1.454, 4.367], [3.783, 3.629, 4.371], [-1.262, 3.632, 4.368], [-2.514, 5.814, 4.373], [2.525, 5.813, 4.368], [1.264, 3.634, 4.361], [2.519, 1.454, 4.371], [5.035, 1.454, 4.366], [0.009, 5.821, 5.914], [1.27, 3.644, 5.905], [0.004, 1.462, 5.913], [5.04, 1.461, 5.907], [-2.508, 5.822, 5.919], [2.524, 1.461, 5.918], [3.782, 3.636, 5.911], [2.52, 5.818, 5.912], [-1.249, 3.64, 5.907], [1.264, 6.556, 6.422], [6.297, 2.187, 6.423], [-1.249, 6.548, 6.428], [1.263, 2.19, 6.42], [0.002, 4.361, 6.417], [2.532, 4.362, 6.426], [-3.774, 6.546, 6.424], [3.782, 2.183, 6.429], [5.042, 4.364, 6.424], [0.036, 4.387, 7.974], [-1.248, 6.553, 7.986], [1.267, 2.199, 7.982], [-1.248, 2.195, 7.978], [3.78, 6.549, 7.984], [1.266, 6.518, 7.984], [2.495, 4.39, 7.982], [3.778, 2.193, 7.988], [5.047, 4.371, 7.984], [3.773, 5.088, 8.456], [1.262, 0.741, 8.47], [1.262, 5.091, 8.461], [6.294, 0.736, 8.459], [0.011, 2.931, 8.458], [2.517, 2.935, 8.477], [3.794, 0.731, 8.466], [-1.235, 5.094, 8.473], [5.042, 2.914, 8.468], [0.024, 2.931, 9.875], [3.769, 0.733, 9.865], [5.05, 2.912, 9.854], [1.528, 5.519, 11.055], [6.336, 0.766, 9.857], [3.769, 5.075, 9.867], [2.492, 2.936, 9.864], [-1.222, 5.093, 9.858], [1.242, 0.736, 9.871], [0.2, 1.579, 12.2], [4.714, 0.612, 12.271], [3.311, 5.165, 12.216], [0.529, 4.286, 12.238], [6.509, 0.332, 12.884], [1.688, 1.205, 13.061], [-0.093, 5.84, 13.11], [-0.606, 3.079, 13.086], [2.179, 4.008, 13.102], [4.266, 2.134, 13.113], [-2.706, 4.92, 13.068], [-1.301, 4.69, 14.199], [3.049, 0.89, 14.256], [3.842, 3.519, 14.219], [-1.584, 1.877, 14.248], [1.644, 5.654, 14.216], [-3.194, 6.526, 14.305], [1.074, 2.75, 14.265], [0.542, 4.342, 15.4], [3.254, 5.244, 15.505], [4.827, 0.638, 15.482], [2.714, 2.461, 15.548], [-1.626, 6.164, 15.542], [0.042, 1.525, 15.524], [-2.124, 3.358, 15.517], [6.38, 0.192, 16.618], [1.74, 1.259, 16.843], [-0.399, 3.128, 16.741], [-2.62, 4.806, 16.794], [4.381, 2.188, 16.864], [2.0, 4.07, 16.724], [0.248, 5.797, 16.687], [1.749, 5.612, 18.015], [-3.208, 6.5, 17.784], [-1.459, 1.82, 17.884], [3.764, 3.797, 17.933], [3.314, 0.82, 17.913], [1.14, 2.718, 17.998], [-1.014, 4.711, 17.915], [0.109, 1.33, 19.178], [2.882, 2.491, 18.994], [0.607, 4.345, 18.948], [-1.746, 6.301, 19.152], [-2.096, 3.34, 18.974], [3.441, 5.505, 19.218], [4.897, 0.743, 19.06], [6.471, 0.307, 20.414], [1.741, 1.258, 20.359], [-0.459, 3.1, 20.294], [-2.618, 4.986, 20.349], [4.421, 2.196, 20.338], [2.228, 4.008, 20.29], [0.068, 5.904, 20.279]]}}, {"contact_face": "(111)", "contact_strains_percent": [0.3, 0.3], "area_angstrom2": 22.0, "formula": "C80F8N15V16", "electron_barrier_eV": 3.34, "hole_barrier_eV": 1.96, "interface_energy_J_per_m2": -4.43, "rough_electron_barriers_at_the_semiconductors_upper_and_lower_faces_from_the_field_in_its_middle_eV": [3.2, 3.47], "k_mesh": [6, 6, 1], "largest_force_eV_per_angstrom": 0.414, "relaxation_settled": false, "thickest_mixed_layer_angstrom": 0.0, "contact_atoms": 31, "contact_atoms_over_3.6_angstrom_from_the_semiconductors": 31, "structure_from_the_learned_potential": {"lattice_angstrom": [[5.035, 0.0, 0.0], [-2.518, 4.361, 0.0], [-1.488, -1.161, 36.975]], "species": ["V", "V", "V", "N", "N", "N", "V", "V", "F", "F", "F", "F", "C", "C", "C", "C", "C", "C", "C", "C", "C", "C", "C", "C", "C", "C", "C", "C", "C", "C", "C", "C", "C", "C", "C", "C", "C", "C", "C", "C", "C", "C", "C", "C", "C", "C", "C", "C", "C", "C", "C", "C", "C", "C", "C", "C", "C", "C", "C", "C", "C", "C", "C", "C", "C", "C", "C", "C", "C", "C", "C", "C", "C", "C", "C", "C", "C", "C", "C", "C", "C", "C", "C", "C", "C", "C", "C", "C", "C", "C", "C", "C", "F", "F", "F", "F", "V", "V", "N", "N", "N", "V", "V", "V", "N", "N", "N", "V", "V", "V", "N", "N", "N", "V", "V", "V", "N", "N", "N"], "cartesian_positions_angstrom": [[4.249, 1.428, -13.883], [1.713, 2.977, -13.886], [1.645, 0.007, -13.881], [0.863, 1.443, -12.714], [3.396, 0.032, -12.713], [3.351, 2.932, -12.712], [0.021, 2.922, -11.978], [2.536, 1.471, -11.928], [0.018, 2.913, -9.882], [1.259, 0.737, -9.857], [2.526, 2.917, -9.866], [3.803, 0.752, -9.857], [1.265, 0.738, -8.447], [3.785, 0.745, -8.451], [2.524, 2.909, -8.456], [0.008, 2.911, -8.439], [0.006, 1.464, -7.965], [1.266, 3.647, -7.983], [-1.25, 3.64, -7.981], [2.526, 1.459, -7.97], [-1.251, 3.637, -6.425], [0.006, 1.458, -6.403], [1.267, 3.639, -6.42], [2.524, 1.456, -6.415], [2.527, 4.359, -5.912], [1.27, 2.187, -5.908], [0.007, 4.362, -5.911], [3.778, 2.187, -5.903], [1.262, 2.189, -4.366], [2.52, 4.366, -4.37], [-1.254, 2.181, -4.364], [2.523, 0.007, -4.365], [1.263, 0.731, -3.855], [0.0, 2.913, -3.856], [3.781, 0.731, -3.855], [2.526, 2.912, -3.855], [1.259, 0.727, -2.313], [0.0, 2.907, -2.313], [3.777, 0.727, -2.313], [2.518, 2.907, -2.313], [2.518, 1.454, -1.799], [1.259, 3.634, -1.799], [0.0, 1.454, -1.799], [-1.259, 3.634, -1.799], [2.518, 1.454, -0.257], [1.259, 3.634, -0.257], [0.0, 1.454, -0.257], [-1.259, 3.634, -0.257], [-1.259, 2.18, 0.257], [-2.518, 4.361, 0.257], [1.259, 2.18, 0.257], [0.0, 4.361, 0.257], [-1.259, 2.18, 1.799], [-2.518, 4.361, 1.799], [1.259, 2.18, 1.799], [0.0, 4.361, 1.799], [0.0, 2.907, 2.313], [1.259, 0.727, 2.313], [2.518, 2.907, 2.313], [3.777, 0.727, 2.313], [0.001, 2.912, 3.856], [1.262, 0.734, 3.855], [2.521, 2.911, 3.853], [3.779, 0.727, 3.858], [2.521, 1.459, 4.367], [1.264, 3.633, 4.368], [0.002, 1.457, 4.37], [-1.258, 3.638, 4.366], [2.524, 1.455, 5.91], [0.0, 1.454, 5.911], [-1.258, 3.639, 5.906], [1.264, 3.636, 5.907], [0.003, -0.0, 6.423], [2.522, 0.001, 6.42], [1.264, 2.182, 6.421], [-1.257, 2.187, 6.419], [0.007, 4.364, 7.962], [-2.517, 4.369, 7.965], [1.265, 2.183, 7.964], [-1.254, 2.19, 7.963], [1.263, 0.728, 8.473], [3.78, 0.735, 8.479], [2.521, 2.915, 8.475], [0.008, 2.911, 8.479], [1.266, 0.73, 10.033], [3.78, 0.734, 10.035], [0.008, 2.909, 10.028], [2.522, 2.91, 10.033], [-1.252, 3.631, 10.49], [2.52, 1.458, 10.495], [0.004, 1.458, 10.519], [1.265, 3.64, 10.515], [0.014, 1.462, 11.923], [1.262, 3.663, 11.916], [-1.26, 3.632, 11.925], [2.522, 1.466, 11.928], [-0.653, 3.248, 13.977], [1.905, 1.774, 13.98], [1.006, 0.324, 14.733], [1.032, 3.23, 14.743], [3.588, 1.753, 14.738], [2.677, 3.259, 15.905], [2.763, 0.344, 15.902], [0.187, 1.705, 15.904], [-0.646, 3.227, 17.102], [4.398, 0.317, 17.195], [1.88, 1.768, 17.173], [3.608, 1.873, 18.415], [0.898, 3.221, 18.387], [1.101, 0.222, 18.426], [2.782, 0.348, 19.501], [0.233, 1.744, 19.494], [2.643, 3.211, 19.496], [-0.665, 3.239, 20.556], [4.472, 0.343, 20.629], [1.89, 1.709, 20.606], [3.572, 1.771, 21.836], [1.044, 3.217, 21.808], [1.059, 0.3, 21.873]]}, "structure_relaxed_in_r2scan": {"lattice_angstrom": [[5.035, 0.0, 0.0], [-2.518, 4.361, 0.0], [-0.665, -0.742, 38.415]], "species": ["V", "V", "V", "N", "N", "N", "V", "V", "F", "F", "F", "F", "C", "C", "C", "C", "C", "C", "C", "C", "C", "C", "C", "C", "C", "C", "C", "C", "C", "C", "C", "C", "C", "C", "C", "C", "C", "C", "C", "C", "C", "C", "C", "C", "C", "C", "C", "C", "C", "C", "C", "C", "C", "C", "C", "C", "C", "C", "C", "C", "C", "C", "C", "C", "C", "C", "C", "C", "C", "C", "C", "C", "C", "C", "C", "C", "C", "C", "C", "C", "C", "C", "C", "C", "C", "C", "C", "C", "C", "C", "C", "C", "F", "F", "F", "F", "V", "V", "N", "N", "N", "V", "V", "V", "N", "N", "N", "V", "V", "V", "N", "N", "N", "V", "V", "V", "N", "N", "N"], "cartesian_positions_angstrom": [[3.394, 1.67, -14.937], [0.762, 3.258, -14.95], [0.816, 0.211, -14.943], [-0.019, 1.662, -13.858], [2.495, 0.35, -13.669], [2.566, 3.19, -13.737], [-0.702, 3.151, -12.942], [1.59, 1.862, -12.955], [0.564, 2.773, -11.532], [1.276, 0.706, -9.87], [2.571, 2.901, -9.856], [3.79, 0.738, -9.868], [1.278, 0.723, -8.486], [3.798, 0.724, -8.491], [2.542, 2.906, -8.474], [0.023, 2.904, -8.399], [0.02, 1.464, -8.003], [1.269, 3.626, -7.999], [-1.225, 3.627, -7.999], [2.536, 1.449, -7.993], [-1.253, 3.634, -6.423], [0.013, 1.445, -6.425], [1.279, 3.635, -6.422], [2.531, 1.453, -6.432], [2.53, 4.36, -5.906], [1.271, 2.178, -5.919], [0.012, 4.359, -5.923], [3.789, 2.178, -5.919], [1.269, 2.18, -4.371], [2.525, 4.36, -4.368], [-1.248, 2.177, -4.372], [2.529, -0.001, -4.376], [1.269, 0.724, -3.858], [0.008, 2.907, -3.861], [3.784, 0.726, -3.856], [2.528, 2.906, -3.858], [1.259, 0.727, -2.313], [0.0, 2.907, -2.313], [3.777, 0.727, -2.313], [2.518, 2.907, -2.313], [2.518, 1.454, -1.799], [1.259, 3.634, -1.799], [0.0, 1.454, -1.799], [-1.259, 3.634, -1.799], [2.518, 1.454, -0.257], [1.259, 3.634, -0.257], [0.0, 1.454, -0.257], [-1.259, 3.634, -0.257], [-1.259, 2.18, 0.257], [-2.518, 4.361, 0.257], [1.259, 2.18, 0.257], [0.0, 4.361, 0.257], [-1.259, 2.18, 1.799], [-2.518, 4.361, 1.799], [1.259, 2.18, 1.799], [0.0, 4.361, 1.799], [0.0, 2.907, 2.313], [1.259, 0.727, 2.313], [2.518, 2.907, 2.313], [3.777, 0.727, 2.313], [-0.001, 2.896, 3.854], [1.257, 0.718, 3.853], [2.517, 2.896, 3.858], [3.776, 0.717, 3.856], [2.515, 1.44, 4.371], [1.257, 3.623, 4.368], [-0.0, 1.443, 4.371], [-1.259, 3.625, 4.366], [2.514, 1.434, 5.915], [-0.001, 1.435, 5.912], [-1.261, 3.614, 5.907], [1.256, 3.612, 5.911], [-0.001, -0.02, 6.417], [2.514, -0.021, 6.424], [1.255, 2.159, 6.431], [-1.26, 2.16, 6.424], [-0.004, 4.333, 7.97], [-2.52, 4.333, 7.954], [1.253, 2.149, 7.979], [-1.261, 2.15, 7.973], [1.249, 0.689, 8.482], [3.78, 0.691, 8.476], [2.514, 2.886, 8.469], [-0.005, 2.881, 8.485], [1.27, 0.702, 10.057], [3.762, 0.7, 10.051], [-0.005, 2.864, 10.047], [2.515, 2.853, 10.04], [-1.267, 3.597, 10.516], [2.517, 1.42, 10.454], [-0.002, 1.412, 10.544], [1.259, 3.594, 10.518], [0.001, 1.398, 11.928], [1.243, 3.569, 11.932], [-1.28, 3.568, 11.939], [2.464, 1.158, 12.986], [-0.598, 4.115, 14.26], [1.912, 2.436, 14.295], [0.941, 1.049, 15.148], [1.021, 3.962, 15.094], [3.587, 2.587, 15.052], [2.61, 3.965, 16.27], [2.694, 1.179, 16.276], [0.168, 2.465, 16.256], [-0.682, 4.007, 17.424], [4.361, 1.058, 17.526], [1.839, 2.497, 17.537], [3.687, 2.594, 18.69], [0.827, 3.836, 18.71], [1.054, 0.944, 18.829], [2.82, 1.004, 19.828], [0.18, 2.425, 19.966], [2.627, 3.812, 19.841], [-0.728, 4.008, 20.967], [4.517, 0.867, 21.045], [1.883, 2.237, 21.0], [3.544, 2.429, 22.226], [1.015, 3.879, 22.229], [1.02, 0.999, 22.315]]}}, {"contact_face": "(111)", "contact_strains_percent": [-1.5, -1.5], "area_angstrom2": 49.4, "formula": "C180F18N35V36", "electron_barrier_eV": 2.09, "hole_barrier_eV": 3.21, "interface_energy_J_per_m2": -4.35, "rough_electron_barriers_at_the_semiconductors_upper_and_lower_faces_from_the_field_in_its_middle_eV": [2.17, 2.0], "k_mesh": [4, 4, 1], "largest_force_eV_per_angstrom": 0.323, "relaxation_settled": false, "thickest_mixed_layer_angstrom": 0.0, "contact_atoms": 71, "contact_atoms_over_3.6_angstrom_from_the_semiconductors": 71, "structure_from_the_learned_potential": {"lattice_angstrom": [[7.553, 0.0, 0.0], [-3.777, 6.541, 0.0], [-0.542, -3.697, 37.139]], "species": ["V", "V", "V", "V", "V", "V", "V", "N", "N", "N", "N", "N", "N", "N", "V", "V", "V", "V", "F", "F", "F", "F", "F", "F", "F", "F", "F", "C", "C", "C", "C", "C", "C", "C", "C", "C", "C", "C", "C", "C", "C", "C", "C", "C", "C", "C", "C", "C", "C", "C", "C", "C", "C", "C", "C", "C", "C", "C", "C", "C", "C", "C", "C", "C", "C", "C", "C", "C", "C", "C", "C", "C", "C", "C", "C", "C", "C", "C", "C", "C", "C", "C", "C", "C", "C", "C", "C", "C", "C", "C", "C", "C", "C", "C", "C", "C", "C", "C", "C", "C", "C", "C", "C", "C", "C", "C", "C", "C", "C", "C", "C", "C", "C", "C", "C", "C", "C", "C", "C", "C", "C", "C", "C", "C", "C", "C", "C", "C", "C", "C", "C", "C", "C", "C", "C", "C", "C", "C", "C", "C", "C", "C", "C", "C", "C", "C", "C", "C", "C", "C", "C", "C", "C", "C", "C", "C", "C", "C", "C", "C", "C", "C", "C", "C", "C", "C", "C", "C", "C", "C", "C", "C", "C", "C", "C", "C", "C", "C", "C", "C", "C", "C", "C", "C", "C", "C", "C", "C", "C", "C", "C", "C", "C", "C", "C", "C", "C", "C", "C", "C", "C", "C", "C", "C", "C", "C", "C", "F", "F", "F", "F", "F", "F", "F", "F", "F", "V", "V", "V", "V", "N", "N", "N", "N", "N", "N", "N", "V", "V", "V", "V", "V", "V", "V", "N", "N", "N", "N", "N", "N", "N", "V", "V", "V", "V", "V", "V", "V", "N", "N", "N", "N", "N", "N", "N", "V", "V", "V", "V", "V", "V", "V", "N", "N", "N", "N", "N", "N", "N"], "cartesian_positions_angstrom": [[-1.934, 6.926, -15.956], [5.051, 4.182, -15.984], [2.446, 3.298, -15.908], [2.975, 6.018, -15.894], [4.544, 1.242, -15.947], [0.022, 5.099, -15.896], [-0.433, 2.329, -15.925], [1.259, 6.333, -14.843], [5.61, 2.57, -14.859], [-3.607, 7.293, -14.76], [-1.383, 5.385, -14.736], [0.689, 3.582, -14.767], [2.913, 1.614, -14.76], [3.476, 4.483, -14.461], [1.272, 2.005, -13.995], [1.714, 4.871, -13.918], [-2.879, 5.795, -13.866], [4.091, 2.782, -13.946], [1.27, 2.179, -11.911], [-2.536, 4.366, -11.915], [6.306, 2.18, -11.91], [2.523, 0.013, -11.902], [2.515, 4.354, -11.895], [5.045, 0.002, -11.909], [3.78, 2.166, -11.909], [3.758, 6.541, -11.911], [-0.002, 4.365, -11.91], [-1.257, 2.176, -10.515], [5.036, 0.001, -10.506], [-0.007, 4.361, -10.506], [-0.007, 0.003, -10.485], [2.507, 0.002, -10.498], [1.253, 2.177, -10.465], [-2.522, 4.366, -10.488], [3.776, 2.184, -10.476], [2.509, 4.363, -10.471], [1.248, 5.089, -10.02], [6.288, 0.729, -10.014], [5.039, 2.909, -10.024], [-0.005, 2.908, -10.022], [-1.262, 5.092, -10.019], [3.771, 0.726, -10.025], [2.512, 2.905, -10.014], [1.254, 0.726, -10.014], [3.772, 5.091, -10.018], [1.261, 5.091, -8.471], [-0.002, 2.91, -8.466], [5.032, 2.907, -8.467], [1.255, 0.727, -8.46], [6.292, 0.729, -8.468], [3.774, 0.726, -8.47], [-1.258, 5.089, -8.466], [2.517, 2.906, -8.462], [3.774, 5.086, -8.466], [5.034, 1.453, -7.956], [0.002, 5.815, -7.953], [-0.005, 1.455, -7.951], [2.519, 5.82, -7.956], [-1.263, 3.634, -7.957], [1.257, 3.636, -7.949], [2.516, 1.453, -7.955], [3.776, 3.634, -7.956], [-2.52, 5.812, -7.954], [5.036, 1.457, -6.414], [-1.262, 3.633, -6.412], [-0.004, 5.813, -6.411], [3.775, 3.633, -6.414], [2.516, 5.816, -6.415], [-0.002, 1.458, -6.409], [-2.519, 5.811, -6.412], [2.521, 1.456, -6.412], [1.259, 3.636, -6.407], [-2.522, 4.36, -5.903], [-1.262, 2.18, -5.897], [5.031, 0.004, -5.903], [0.001, 0.003, -5.9], [3.78, 2.181, -5.903], [2.518, 4.361, -5.901], [-0.001, 4.361, -5.9], [2.515, 0.002, -5.904], [1.261, 2.182, -5.906], [-2.517, 4.359, -4.366], [3.776, 2.179, -4.362], [6.292, 2.177, -4.358], [-0.001, 0.002, -4.36], [-0.003, 4.36, -4.362], [-1.258, 6.542, -4.361], [1.255, 2.18, -4.364], [2.517, 4.363, -4.365], [5.034, 0.003, -4.366], [5.035, 2.909, -3.855], [3.779, 5.088, -3.852], [6.293, 0.724, -3.849], [-0.004, 2.908, -3.852], [-1.262, 5.087, -3.852], [1.258, 0.727, -3.848], [2.515, 2.909, -3.854], [1.256, 5.09, -3.85], [3.776, 0.727, -3.848], [5.036, 2.907, -2.313], [3.777, 5.088, -2.313], [6.294, 0.727, -2.313], [0.0, 2.907, -2.313], [-1.259, 5.088, -2.313], [1.259, 0.727, -2.313], [2.518, 2.907, -2.313], [1.259, 5.088, -2.313], [3.777, 0.727, -2.313], [-1.259, 3.634, -1.799], [-2.518, 5.814, -1.799], [0.0, 1.454, -1.799], [1.259, 3.634, -1.799], [0.0, 5.814, -1.799], [2.518, 1.454, -1.799], [3.777, 3.634, -1.799], [2.518, 5.814, -1.799], [5.036, 1.454, -1.799], [-1.259, 3.634, -0.257], [-2.518, 5.814, -0.257], [0.0, 1.454, -0.257], [1.259, 3.634, -0.257], [0.0, 5.814, -0.257], [2.518, 1.454, -0.257], [3.777, 3.634, -0.257], [2.518, 5.814, -0.257], [5.036, 1.454, -0.257], [0.0, 4.361, 0.257], [-1.259, 6.541, 0.257], [1.259, 2.18, 0.257], [2.518, 4.361, 0.257], [1.259, 6.541, 0.257], [3.777, 2.18, 0.257], [5.036, 4.361, 0.257], [0.0, 0.0, 0.257], [-1.259, 2.18, 0.257], [0.0, 4.361, 1.799], [-1.259, 6.541, 1.799], [1.259, 2.18, 1.799], [2.518, 4.361, 1.799], [1.259, 6.541, 1.799], [3.777, 2.18, 1.799], [5.036, 4.361, 1.799], [0.0, 0.0, 1.799], [-1.259, 2.18, 1.799], [1.259, 5.088, 2.313], [3.777, 0.727, 2.313], [2.518, 2.907, 2.313], [3.777, 5.088, 2.313], [6.294, 0.727, 2.313], [5.036, 2.907, 2.313], [-1.259, 5.088, 2.313], [1.259, 0.727, 2.313], [0.0, 2.907, 2.313], [1.259, 5.091, 3.852], [3.783, 0.73, 3.857], [2.516, 2.906, 3.854], [3.775, 5.092, 3.856], [6.3, 0.731, 3.852], [5.04, 2.906, 3.853], [-1.256, 5.09, 3.855], [1.261, 0.73, 3.853], [0.001, 2.909, 3.846], [0.006, 1.459, 4.362], [2.516, 5.818, 4.363], [3.776, 3.634, 4.361], [-1.253, 3.637, 4.366], [5.042, 1.455, 4.369], [-2.515, 5.817, 4.359], [0.002, 5.813, 4.362], [1.257, 3.639, 4.359], [2.52, 1.455, 4.367], [-1.258, 3.635, 5.908], [-2.513, 5.817, 5.906], [3.776, 3.633, 5.907], [2.509, 5.818, 5.906], [0.004, 5.821, 5.904], [1.261, 3.628, 5.899], [0.0, 1.462, 5.903], [2.518, 1.457, 5.911], [5.037, 1.458, 5.911], [0.004, 4.364, 6.41], [2.515, 4.36, 6.408], [-2.517, 4.361, 6.412], [-1.255, 6.547, 6.418], [5.034, 0.007, 6.416], [6.297, 2.182, 6.42], [3.776, 2.18, 6.418], [-0.0, 0.008, 6.405], [1.261, 2.179, 6.419], [0.004, 4.362, 7.965], [-2.517, 4.366, 7.962], [2.516, 4.364, 7.962], [2.525, 0.011, 7.974], [5.031, 0.014, 7.967], [-1.256, 2.185, 7.972], [3.774, 2.179, 7.978], [-0.007, 0.006, 7.963], [1.26, 2.184, 7.975], [1.26, 5.1, 8.416], [-1.256, 5.093, 8.424], [3.774, 5.092, 8.418], [2.518, 2.913, 8.447], [5.036, 2.912, 8.45], [3.782, 0.728, 8.47], [6.289, 0.733, 8.45], [1.256, 0.728, 8.45], [0.001, 2.911, 8.459], [3.778, 0.718, 9.854], [3.748, 5.086, 9.827], [6.297, 0.739, 9.854], [-1.254, 5.103, 9.851], [1.255, 5.089, 9.861], [2.509, 2.902, 9.883], [5.054, 2.92, 9.874], [0.024, 2.917, 9.852], [1.257, 0.717, 9.875], [3.405, 3.401, 11.839], [-3.547, 6.544, 11.859], [-1.28, 4.37, 11.859], [1.267, 5.431, 11.914], [4.533, 4.806, 12.386], [1.785, 3.827, 12.654], [6.138, 0.178, 12.695], [-0.878, 2.863, 12.723], [-0.352, 5.759, 12.719], [3.953, 1.976, 12.755], [1.267, 1.086, 12.807], [4.498, 0.555, 13.821], [2.264, 2.288, 13.853], [-0.409, 1.496, 13.888], [-1.963, 5.956, 13.872], [3.006, 5.075, 13.826], [5.064, 3.275, 13.916], [0.192, 4.117, 13.894], [-3.575, 6.357, 15.141], [1.341, 5.415, 15.011], [-1.383, 4.472, 15.175], [5.564, 1.695, 15.156], [2.877, 0.706, 15.102], [3.432, 3.558, 15.149], [0.747, 2.624, 15.196], [-0.824, 2.933, 16.452], [3.882, 1.882, 16.335], [1.314, 1.061, 16.44], [4.461, 4.839, 16.376], [1.832, 4.028, 16.368], [6.055, -0.008, 16.347], [-0.147, 5.72, 16.318], [-0.37, 1.311, 17.505], [4.516, 0.489, 17.582], [-1.863, 6.012, 17.476], [5.031, 3.227, 17.448], [2.389, 2.412, 17.531], [2.957, 5.128, 17.636], [0.197, 4.157, 17.586], [-1.54, 4.491, 18.706], [3.625, 3.56, 18.809], [0.783, 2.495, 18.679], [-3.414, 6.431, 18.716], [1.278, 5.442, 18.585], [5.668, 1.831, 18.698], [2.776, 0.8, 18.677], [-0.855, 2.948, 19.921], [3.995, 1.994, 19.921], [1.287, 1.101, 20.008], [4.55, 4.879, 20.0], [1.855, 3.848, 19.938], [6.126, 0.158, 19.915], [-0.344, 5.753, 19.906]]}, "structure_relaxed_in_r2scan": {"lattice_angstrom": [[7.553, 0.0, 0.0], [-3.777, 6.541, 0.0], [0.747, -2.609, 37.793]], "species": ["V", "V", "V", "V", "V", "V", "V", "N", "N", "N", "N", "N", "N", "N", "V", "V", "V", "V", "F", "F", "F", "F", "F", "F", "F", "F", "F", "C", "C", "C", "C", "C", "C", "C", "C", "C", "C", "C", "C", "C", "C", "C", "C", "C", "C", "C", "C", "C", "C", "C", "C", "C", "C", "C", "C", "C", "C", "C", "C", "C", "C", "C", "C", "C", "C", "C", "C", "C", "C", "C", "C", "C", "C", "C", "C", "C", "C", "C", "C", "C", "C", "C", "C", "C", "C", "C", "C", "C", "C", "C", "C", "C", "C", "C", "C", "C", "C", "C", "C", "C", "C", "C", "C", "C", "C", "C", "C", "C", "C", "C", "C", "C", "C", "C", "C", "C", "C", "C", "C", "C", "C", "C", "C", "C", "C", "C", "C", "C", "C", "C", "C", "C", "C", "C", "C", "C", "C", "C", "C", "C", "C", "C", "C", "C", "C", "C", "C", "C", "C", "C", "C", "C", "C", "C", "C", "C", "C", "C", "C", "C", "C", "C", "C", "C", "C", "C", "C", "C", "C", "C", "C", "C", "C", "C", "C", "C", "C", "C", "C", "C", "C", "C", "C", "C", "C", "C", "C", "C", "C", "C", "C", "C", "C", "C", "C", "C", "C", "C", "C", "C", "C", "C", "C", "C", "C", "C", "C", "F", "F", "F", "F", "F", "F", "F", "F", "F", "V", "V", "V", "V", "N", "N", "N", "N", "N", "N", "N", "V", "V", "V", "V", "V", "V", "V", "N", "N", "N", "N", "N", "N", "N", "V", "V", "V", "V", "V", "V", "V", "N", "N", "N", "N", "N", "N", "N", "V", "V", "V", "V", "V", "V", "V", "N", "N", "N", "N", "N", "N", "N"], "cartesian_positions_angstrom": [[-2.728, 6.128, -16.31], [4.283, 3.333, -16.25], [1.574, 2.492, -16.156], [2.123, 5.243, -16.196], [3.802, 0.354, -16.179], [-0.786, 4.308, -16.214], [-1.35, 1.521, -16.164], [0.434, 5.526, -15.054], [4.806, 1.751, -15.026], [-4.392, 6.473, -15.05], [-2.176, 4.6, -15.045], [-0.163, 2.723, -15.086], [2.13, 0.825, -15.062], [2.645, 3.7, -14.828], [0.482, 1.189, -14.249], [0.864, 4.006, -14.205], [-3.668, 4.949, -14.184], [3.262, 1.992, -14.18], [1.481, 2.393, -13.025], [-2.525, 4.35, -11.925], [6.315, 2.182, -11.911], [2.505, 0.013, -11.91], [2.518, 4.372, -11.917], [5.036, -0.003, -11.91], [3.783, 2.168, -11.924], [3.788, 6.561, -11.924], [0.001, 4.344, -11.927], [-1.243, 2.184, -10.526], [5.036, 0.001, -10.527], [0.001, 4.344, -10.52], [0.011, 0.011, -10.508], [2.505, 0.011, -10.524], [1.254, 2.176, -10.5], [-2.523, 4.359, -10.522], [3.766, 2.182, -10.51], [2.514, 4.351, -10.516], [1.256, 5.084, -10.037], [6.298, 0.73, -10.037], [5.036, 2.904, -10.04], [0.03, 2.888, -10.032], [-1.26, 5.089, -10.043], [3.772, 0.726, -10.037], [2.485, 2.889, -10.042], [1.259, 0.761, -10.028], [3.774, 5.09, -10.036], [1.257, 5.085, -8.48], [-0.01, 2.913, -8.474], [5.035, 2.909, -8.478], [1.258, 0.716, -8.472], [6.296, 0.726, -8.481], [3.774, 0.727, -8.482], [-1.261, 5.085, -8.478], [2.526, 2.912, -8.473], [3.779, 5.087, -8.476], [5.035, 1.453, -7.971], [-0.0, 5.814, -7.97], [0.0, 1.454, -7.967], [2.517, 5.813, -7.97], [-1.26, 3.633, -7.959], [1.257, 3.631, -7.966], [2.515, 1.454, -7.967], [3.777, 3.635, -7.96], [-2.519, 5.814, -7.96], [5.035, 1.454, -6.426], [-1.264, 3.636, -6.418], [-0.002, 5.813, -6.425], [3.779, 3.636, -6.418], [2.518, 5.813, -6.425], [-0.002, 1.453, -6.424], [-2.519, 5.808, -6.419], [2.518, 1.453, -6.424], [1.258, 3.634, -6.423], [-2.519, 4.36, -5.899], [-1.26, 2.18, -5.91], [5.034, -0.001, -5.914], [-0.001, -0.001, -5.91], [3.776, 2.179, -5.91], [2.516, 4.36, -5.909], [-0.002, 4.36, -5.909], [2.517, -0.002, -5.91], [1.257, 2.18, -5.912], [-2.518, 4.361, -4.363], [3.776, 2.179, -4.368], [6.293, 2.179, -4.368], [-0.002, -0.001, -4.368], [-0.002, 4.361, -4.367], [-1.259, 6.54, -4.368], [1.258, 2.179, -4.369], [2.516, 4.361, -4.367], [5.034, -0.001, -4.37], [5.034, 2.907, -3.853], [3.775, 5.086, -3.853], [6.292, 0.725, -3.855], [-0.001, 2.907, -3.855], [-1.26, 5.087, -3.852], [1.258, 0.726, -3.855], [2.516, 2.906, -3.856], [1.257, 5.087, -3.855], [3.776, 0.725, -3.855], [5.036, 2.907, -2.313], [3.777, 5.088, -2.313], [6.294, 0.727, -2.313], [0.0, 2.907, -2.313], [-1.259, 5.088, -2.313], [1.259, 0.727, -2.313], [2.518, 2.907, -2.313], [1.259, 5.088, -2.313], [3.777, 0.727, -2.313], [-1.259, 3.634, -1.799], [-2.518, 5.814, -1.799], [0.0, 1.454, -1.799], [1.259, 3.634, -1.799], [0.0, 5.814, -1.799], [2.518, 1.454, -1.799], [3.777, 3.634, -1.799], [2.518, 5.814, -1.799], [5.036, 1.454, -1.799], [-1.259, 3.634, -0.257], [-2.518, 5.814, -0.257], [0.0, 1.454, -0.257], [1.259, 3.634, -0.257], [0.0, 5.814, -0.257], [2.518, 1.454, -0.257], [3.777, 3.634, -0.257], [2.518, 5.814, -0.257], [5.036, 1.454, -0.257], [0.0, 4.361, 0.257], [-1.259, 6.541, 0.257], [1.259, 2.18, 0.257], [2.518, 4.361, 0.257], [1.259, 6.541, 0.257], [3.777, 2.18, 0.257], [5.036, 4.361, 0.257], [0.0, 0.0, 0.257], [-1.259, 2.18, 0.257], [0.0, 4.361, 1.799], [-1.259, 6.541, 1.799], [1.259, 2.18, 1.799], [2.518, 4.361, 1.799], [1.259, 6.541, 1.799], [3.777, 2.18, 1.799], [5.036, 4.361, 1.799], [0.0, 0.0, 1.799], [-1.259, 2.18, 1.799], [1.259, 5.088, 2.313], [3.777, 0.727, 2.313], [2.518, 2.907, 2.313], [3.777, 5.088, 2.313], [6.294, 0.727, 2.313], [5.036, 2.907, 2.313], [-1.259, 5.088, 2.313], [1.259, 0.727, 2.313], [0.0, 2.907, 2.313], [1.258, 5.086, 3.858], [3.775, 0.726, 3.855], [2.516, 2.906, 3.857], [3.776, 5.086, 3.856], [6.294, 0.726, 3.856], [5.034, 2.906, 3.847], [-1.259, 5.086, 3.855], [1.259, 0.726, 3.858], [0.0, 2.907, 3.855], [-0.001, 1.453, 4.371], [2.516, 5.813, 4.369], [3.778, 3.63, 4.365], [-1.263, 3.63, 4.363], [5.033, 1.456, 4.365], [-2.519, 5.812, 4.369], [-0.003, 5.813, 4.368], [1.257, 3.633, 4.37], [2.517, 1.453, 4.372], [-1.262, 3.631, 5.904], [-2.521, 5.812, 5.916], [3.774, 3.631, 5.905], [2.513, 5.812, 5.914], [-0.001, 5.812, 5.912], [1.257, 3.634, 5.914], [-0.001, 1.453, 5.918], [2.516, 1.453, 5.917], [5.031, 1.451, 5.905], [-0.012, 4.354, 6.423], [2.524, 4.353, 6.423], [-2.523, 4.354, 6.421], [-1.261, 6.54, 6.424], [5.032, 0.007, 6.423], [6.287, 2.177, 6.422], [3.774, 2.179, 6.426], [-0.004, -0.002, 6.426], [1.258, 2.181, 6.429], [0.025, 4.373, 7.988], [-2.526, 4.359, 7.978], [2.48, 4.378, 7.984], [2.518, -0.003, 7.979], [5.032, -0.04, 7.98], [-1.264, 2.173, 7.979], [3.77, 2.176, 7.988], [-0.01, -0.003, 7.987], [1.256, 2.183, 7.987], [1.255, 5.087, 8.456], [-1.257, 5.081, 8.45], [3.756, 5.08, 8.46], [2.513, 2.921, 8.48], [5.03, 2.905, 8.465], [3.784, 0.712, 8.471], [6.276, 0.712, 8.47], [1.255, 0.724, 8.464], [-0.007, 2.91, 8.468], [3.782, 0.707, 9.855], [3.752, 5.094, 9.874], [6.282, 0.693, 9.865], [-1.308, 5.099, 9.844], [0.79, 4.784, 10.957], [2.518, 2.932, 9.877], [5.033, 2.907, 9.869], [-0.013, 2.866, 9.844], [1.271, 0.74, 9.884], [3.9, 3.647, 12.188], [-3.074, 6.85, 12.219], [-0.65, 4.653, 12.218], [1.686, 5.688, 12.349], [5.086, 5.091, 12.578], [2.342, 4.133, 13.09], [6.602, 0.45, 13.087], [-0.35, 3.179, 13.137], [0.124, 6.069, 13.225], [4.457, 2.239, 13.08], [1.759, 1.371, 13.157], [4.958, 0.921, 14.254], [2.747, 2.483, 14.276], [0.072, 1.788, 14.285], [-1.445, 6.283, 14.276], [3.575, 5.377, 14.14], [5.559, 3.494, 14.302], [0.686, 4.442, 14.383], [-3.079, 6.64, 15.51], [1.837, 5.685, 15.406], [-0.975, 4.724, 15.542], [6.051, 1.974, 15.562], [3.378, 1.018, 15.541], [3.897, 3.785, 15.455], [1.221, 2.879, 15.599], [-0.456, 3.174, 16.89], [4.474, 2.351, 16.879], [1.775, 1.333, 16.857], [4.756, 5.058, 16.671], [2.39, 4.284, 16.732], [6.574, 0.179, 16.718], [0.216, 5.896, 16.632], [0.09, 1.556, 17.905], [4.96, 0.723, 17.887], [-1.442, 6.29, 17.789], [5.549, 3.648, 17.97], [2.88, 2.642, 17.952], [3.43, 5.384, 18.073], [0.712, 4.45, 17.912], [-0.913, 4.992, 19.086], [4.108, 3.825, 19.285], [1.234, 2.845, 18.969], [-2.88, 6.715, 19.128], [1.757, 5.788, 19.018], [6.076, 2.021, 19.02], [3.246, 0.966, 19.122], [-0.376, 3.235, 20.269], [4.467, 2.223, 20.334], [1.752, 1.419, 20.387], [5.066, 5.161, 20.366], [2.318, 4.138, 20.317], [6.61, 0.4, 20.3], [0.173, 6.042, 20.348]]}}], "notes_on_the_results": {"notes": ["in cells 1, 2 and 3 some or most of the terminating atoms have left the carbon, so the face is no longer as it's named", "the relaxation of cells 1, 2 and 3 stopped before it had settled, so those values aren't a fully relaxed interface's", "the search could add or remove atoms at the chemical potentials given, as if from a reservoir, and the interface energy includes what that gained; had the two crystals been their only source, with pure elements left over, the same cells would give −4.11 J/m², or less if those elements reacted in turn"]}, "run_times": ["structure search with the learned potential PET-MAD, 3 runs (119 to 269 atoms): 935 to 2,275 s each on 16 vCPUs (AMD EPYC, Intel Xeon).", "r²SCAN relaxation in our DFT code, 3 runs (119 to 269 atoms): 430 to 639 s each on 16 vCPUs (AMD EPYC).", "r²SCAN single point in our DFT code, 3 runs (119 to 269 atoms): 244 to 866 s each on 16 vCPUs (AMD EPYC)."]}